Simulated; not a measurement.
{"formula": "AgNiF5", "space_group": "C2/c", "property": "band gap", "method": {"name": "HSE06, without phonons or spin–orbit coupling", "program": "dft", "known_error": "In our tests on 44 magnetic insulators of 3d metals, HSE06 missed the measured gap, mostly an edge of absorption, by 0.7 eV on average, and was usually too wide."}, "notes": ["Whether the gap is direct is judged in the zone of the magnetic cell, which is twice as large as the crystal's primitive cell and folds its bands.", "The remaining notes are on the crystal's structure and ground state.", "A non-collinear magnetic order, of which none was calculated, may be lower.", "r²SCAN+U can choose the wrong magnetic order, or give one to a crystal that really has none."], "structure": {"cell": {"a": 7.083, "b": 7.5, "c": 7.498, "beta": 112.05}, "sites": [["Ag", "4a", 0, 0, 0], ["Ni", "4b", 0, 0.5, 0], ["F", "4e", 0, 0.4412, 0.25], ["F", "8f", 0.0374, 0.2483, 0.9493], ["F", "8f", 0.1996, 0.0503, 0.3827]], "relaxed_in": "r²SCAN+U (U = 2.4 eV on Ni)", "starting_structure": "a calculated one, made by putting other elements into a structure from the Materials Project or the Crystallography Open Database and relaxing it with the learned potential PET-OMat"}, "values": {"band_gap_eV": 1.48, "gap_type": "direct", "least_direct_gap_eV": 1.48, "sizes_of_the_largest_moments_within_atomic_spheres_μB": {"Ni": 1.71}}, "ground_state": {"method": "r²SCAN+U", "program": "dft", "energy_above_hull_meV_per_atom": 19, "band_gap_eV": 0.76, "magnetic_order": "antiferromagnetic"}, "run_times": {"this_property": ["HSE06 single point with band energies (28 atoms, 3×3×3 k-mesh, bands at 10 k-points, spin-polarised): 2.4 min on 16 vCPUs (AMD EPYC)."]}}